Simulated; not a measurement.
{"material": "amorphous SiO₂/largely crystalline HfO₂ with an oxide layer of 50% Al and 50% Ho, at 10.9×10¹⁴ cations/cm²", "family": "thinner and thicker dipole layers between amorphous silica and largely crystalline hafnia", "design": {"dopant": "Al", "codopant": "Ho", "share": 50, "cations": 12}, "added_cations_1e14_per_cm2": {"Al": 5.44, "Ho": 5.44}, "method": "Learned potentials made this structure. NEP89 quenched the two films, and PET-MAD relaxed them, and then, with every mass set to 25 u, melted the middle of the stack at 5000 K, held it at 3200 K for 4.5 ps, cooled it to 1400 K in 9 ps and then to 100 K, and relaxed it. r²SCAN in our DFT code at 500 eV (PAW, Γ point, dipole correction) then relaxed it for up to 12 steps, towards 0.12 eV/Å. Atoms tagged 0 stayed where the potentials put them, and those tagged 2 moved as one body. The undoped stacks' and crystalline oxides' values were calculated beforehand in our DFT code, with the same PAW files. A threshold shift is the vacuum step of a blank, which is the same stack with a layer of HfO₂, less this stack's. The learned potential is poor for open 4f shells, so it melted Y in place of Ho, and only the DFT relaxation tells the two apart. There Ho is trivalent, with its 4f electrons held in the core, so their levels are left out of the gap. The blank's layer has as many cations as this one. What HSE06 adds to the blank is taken from a blank with eight. No cell was tested for whether bonds still join the silica to the hafnia.", "check_against_measurements": "At this dose the method failed its check. With La, Al and Y, mean shifts from the blank were 0.37 V off, where predicting no shift gives 0.29, though the three came out in the measured order. From the stack with no layer, which wasn't the check's zero, they were 0.20 V off. The measured values were interpolated or scaled from other doses, and the other elements and quantities are unchecked at this one. Measured with Al alone, in other stacks: +40 mV for each 10¹⁴/cm² (Suarez-Segovia et al., IEEE Electron Device Letters), and +0.12 V for 0.56 nm of its oxide (Zheng et al., IEEE Transactions on Electron Devices, 2022). No measured shift was compared for Ho.", "limits": "There is no silicon channel, gate metal or fixed charge, and the layer was put at the interface by hand. The potentials have no explicit long-range electrostatics. PET-MAD's energies favour large dipoles more than r²SCAN's do, so it probably exaggerates differences between layers. The slab's free faces can set its gap. The melt's height is fixed by an assumed volume for each oxide, which the added thickness mostly repeats.", "note": "This is one small glass. Its step scatters from glass to glass by 0.6 to 1.2 V, depending on the layer, so only the mean of many is a prediction. A state's shares are as our DFT code divides it among the atoms, and another division would give other shares.", "caution": "Some of these results are doubtful; see the notes after them.", "zero_of_the_shifts": "The blank only adds HfO₂ to HfO₂, which should shift nothing, yet its vacuum step lies 0.41 ± 0.05 V from that of the stack with no layer, for an unknown cause. So the zero of these shifts is unsure by about that much, and those from the blank were mostly more negative than the measured ones. This layer's mean shift is negative from the blank and positive from the stack with no layer, so the calculation doesn't show which way it moves a threshold.", "threshold_shift_of_all_cells_V": {"mean": -0.282, "standard_error": 0.087, "cells": 128, "mean_from_the_stack_with_no_layer": 0.128}, "r2SCAN": {"vacuum_step_hafnia_less_silica_eV": -1.923, "slab_gap_eV": 3.576, "highest_filled_state_shares": {"Si": 0.01, "O": 0.94, "Hf": 0.01, "Al": 0.01, "Ho": 0.03}, "lowest_empty_state_shares": {"Si": 0.0, "O": 0.4, "Hf": 0.6, "Al": 0.0, "Ho": 0.0}, "threshold_shift_V": 0.08, "largest_force_left_eV_per_angstrom": 0.098, "dopants": {"Al": {"effective_coordination_number": 4.64, "oxygen_bond_angstrom": 1.835, "share_of_its_oxygens_on_Si": 0.36, "share_of_its_oxygens_on_Hf": 0.5}, "Ho": {"effective_coordination_number": 4.5, "oxygen_bond_angstrom": 2.201, "share_of_its_oxygens_on_Si": 0.6, "share_of_its_oxygens_on_Hf": 0.2}}, "Si_O_Si_bridges": 39, "oxygens_on_one_Si": 18, "O_O_bonds": 0}, "structure_from_the_learned_potentials": {"cell_angstrom": [10.5, 10.5, 30.0], "elements": "Si O O O O Si O Si O O O O O O O O Si O O O O Si Si O Si Si Si Si O O O O O O O O O Si O O O Si Si O O O Si O Si Si Si Si O O Si O O O O O O O Si Si O O Si Si O Si O O Hf O O O Hf O O Hf O Hf Hf Hf O O O Hf Hf Hf O O O O O O O O O O O Hf O Hf Hf O O O Hf Hf O Hf O Hf O O O O O Hf Hf O O O O O Hf O O O O Hf Hf O Hf O O O O O O O Hf Hf O Al Al Ho O Ho O O O O Al Ho O O O O Ho Al O O O O Al Ho O O Ho O Al O", "tags": "111110011001101000000000011101110111111111001001100110110110101100000001212111111121211212121212122122221121111111212222212221112212211122221222111111111111111111111111111111", "positions_angstrom": [[2.893, 0.524, 11.202], [5.737, 3.406, 11.024], [8.221, 7.762, 12.325], [1.704, 0.302, 10.094], [4.148, 10.325, 10.468], [8.188, 0.898, 6.806], [1.486, 5.811, 5.157], [5.025, 2.42, 12.157], [2.693, 7.451, 11.367], [5.612, 6.841, 7.154], [10.018, 4.666, 8.416], [8.29, 3.484, 10.197], [9.627, 4.877, 13.084], [2.063, 1.444, 7.777], [8.84, 9.118, 10.304], [3.98, 1.221, 5.828], [5.26, 0.381, 6.399], [0.76, 6.857, 7.472], [5.217, 0.581, 8.0], [10.128, 4.132, 5.91], [8.543, 2.496, 7.133], [6.962, 6.324, 7.952], [1.515, 7.2, 6.066], [6.756, 0.891, 5.994], [4.861, 9.972, 9.108], [1.526, 6.438, 11.065], [9.468, 2.344, 10.589], [8.899, 5.007, 14.512], [9.312, 0.175, 5.832], [3.513, 1.994, 11.583], [7.179, 5.398, 11.825], [2.499, 10.214, 12.542], [3.102, 7.544, 6.28], [0.033, 7.134, 10.99], [5.938, 1.137, 12.505], [9.952, 8.91, 16.306], [6.317, 9.461, 9.751], [0.522, 4.08, 12.691], [10.156, 9.388, 12.48], [10.23, 1.638, 9.259], [6.604, 5.411, 9.294], [7.104, 6.66, 12.825], [1.259, 4.335, 5.871], [4.125, 8.691, 8.415], [1.708, 5.702, 9.649], [7.865, 5.227, 7.087], [2.407, 1.551, 6.147], [5.73, 7.408, 13.027], [6.608, 9.68, 15.948], [0.943, 5.465, 8.294], [9.067, 4.085, 7.166], [7.769, 9.16, 9.093], [8.74, 1.264, 11.502], [0.387, 9.993, 7.696], [9.559, 8.272, 11.513], [7.547, 2.7, 17.368], [1.448, 0.438, 5.451], [0.154, 3.09, 11.454], [3.102, 6.183, 14.453], [7.754, 7.709, 8.385], [1.508, 5.258, 12.162], [8.077, 10.421, 8.151], [6.966, 4.388, 10.558], [0.245, 10.402, 16.276], [0.643, 8.482, 5.514], [5.111, 9.277, 6.075], [0.287, 9.986, 6.073], [4.492, 8.036, 6.958], [2.027, 2.975, 5.413], [0.948, 0.635, 8.698], [1.867, 4.512, 7.374], [1.274, 3.515, 13.998], [8.422, 9.703, 23.304], [8.753, 9.656, 21.164], [4.542, 9.696, 24.79], [5.976, 6.232, 20.816], [10.086, 0.928, 20.694], [3.484, 6.18, 21.175], [6.007, 9.771, 20.989], [2.059, 5.976, 18.833], [7.739, 6.643, 17.18], [4.654, 7.912, 20.74], [0.588, 0.941, 24.401], [2.332, 9.894, 18.966], [7.307, 0.954, 23.021], [8.622, 0.941, 19.345], [1.068, 1.069, 19.313], [5.839, 0.949, 24.415], [7.32, 6.131, 19.276], [3.18, 6.187, 23.31], [3.455, 9.724, 21.042], [1.733, 9.689, 24.829], [6.125, 4.432, 19.001], [4.542, 6.19, 24.792], [0.75, 9.352, 20.296], [1.734, 6.186, 24.829], [8.749, 8.021, 19.108], [6.987, 6.202, 24.843], [1.737, 2.688, 24.828], [8.69, 4.451, 19.079], [4.592, 4.446, 22.827], [0.59, 7.939, 24.406], [4.588, 0.944, 22.829], [0.589, 4.439, 24.405], [2.132, 2.73, 19.673], [3.532, 1.225, 19.1], [4.545, 2.698, 24.784], [6.075, 0.937, 18.987], [7.38, 2.694, 19.359], [10.041, 7.87, 20.722], [5.064, 6.348, 17.618], [4.825, 0.941, 20.758], [3.322, 7.783, 19.057], [10.031, 4.444, 20.639], [9.835, 0.953, 22.817], [3.435, 2.702, 21.232], [9.839, 7.948, 22.822], [4.592, 7.938, 22.832], [9.792, 9.702, 24.775], [5.839, 4.449, 24.417], [8.425, 6.202, 23.31], [1.551, 9.98, 17.202], [7.31, 7.95, 23.024], [6.988, 2.7, 24.837], [6.985, 9.7, 24.834], [0.706, 6.216, 20.505], [4.845, 4.499, 20.746], [8.636, 6.164, 21.053], [2.061, 0.939, 23.013], [9.793, 6.197, 24.783], [8.693, 2.747, 21.101], [8.423, 2.703, 23.306], [3.178, 9.69, 23.312], [7.537, 9.488, 17.325], [7.385, 9.778, 19.508], [0.853, 7.018, 17.813], [9.837, 4.451, 22.821], [2.066, 7.938, 23.02], [7.31, 4.456, 23.026], [2.062, 4.438, 23.015], [0.695, 2.762, 21.092], [9.795, 2.699, 24.777], [5.841, 7.946, 24.419], [3.178, 2.69, 23.307], [4.508, 2.714, 17.003], [8.768, 8.137, 17.29], [4.786, 8.097, 17.796], [9.564, 3.276, 16.88], [5.69, 8.236, 16.081], [1.266, 6.803, 15.676], [2.742, 5.136, 16.943], [5.546, 4.763, 15.891], [8.312, 3.58, 15.0], [9.971, 5.421, 15.657], [6.249, 6.393, 16.168], [7.583, 10.312, 12.448], [5.937, 2.693, 20.876], [4.186, 9.768, 17.844], [1.675, 8.34, 14.257], [6.06, 8.107, 19.128], [3.208, 4.149, 14.765], [4.768, 0.998, 17.65], [0.609, 0.308, 14.768], [7.613, 6.104, 14.362], [7.396, 9.811, 14.585], [4.831, 3.179, 13.609], [1.049, 9.769, 13.488], [3.571, 7.874, 13.205], [3.56, 4.32, 19.169], [5.731, 0.546, 16.169], [6.312, 2.709, 15.467], [10.07, 1.245, 16.881], [4.509, 4.557, 17.498], [0.855, 4.148, 18.921]]}, "structure_after_r2SCAN": {"cell_angstrom": [10.5, 10.5, 30.0], "elements": "Si O O O O Si O Si O O O O O O O O Si O O O O Si Si O Si Si Si Si O O O O O O O O O Si O O O Si Si O O O Si O Si Si Si Si O O Si O O O O O O O Si Si O O Si Si O Si O O Hf O O O Hf O O Hf O Hf Hf Hf O O O Hf Hf Hf O O O O O O O O O O O Hf O Hf Hf O O O Hf Hf O Hf O Hf O O O O O Hf Hf O O O O O Hf O O O O Hf Hf O Hf O O O O O O O Hf Hf O Al Al Ho O Ho O O O O Al Ho O O O O Ho Al O O O O Al Ho O O Ho O Al O", "tags": "111110011001101000000000011101110111111111001001100110110110101100000001212111111121211212121212122122221121111111212222212221112212211122221222111111111111111111111111111111", "positions_angstrom": [[2.85, 0.496, 11.149], [5.613, 3.367, 10.777], [8.087, 7.718, 12.028], [1.681, 0.203, 10.06], [4.148, 10.31, 10.47], [8.188, 0.898, 6.806], [1.486, 5.811, 5.157], [4.889, 2.465, 11.951], [2.528, 7.52, 11.365], [5.612, 6.841, 7.154], [10.018, 4.666, 8.416], [8.223, 3.471, 10.146], [9.5, 5.162, 12.921], [2.063, 1.444, 7.777], [8.916, 9.146, 10.199], [3.98, 1.221, 5.828], [5.26, 0.381, 6.399], [0.76, 6.857, 7.472], [5.217, 0.581, 8.0], [10.128, 4.132, 5.91], [8.543, 2.496, 7.133], [6.962, 6.324, 7.952], [1.515, 7.2, 6.066], [6.756, 0.891, 5.994], [4.861, 9.972, 9.108], [1.464, 6.422, 11.015], [9.378, 2.314, 10.568], [8.671, 5.228, 14.3], [9.312, 0.175, 5.832], [3.376, 2.014, 11.425], [6.982, 5.309, 11.784], [2.478, 10.221, 12.506], [3.102, 7.544, 6.28], [-0.065, 7.016, 10.841], [5.796, 1.206, 12.372], [9.657, 9.221, 16.016], [6.345, 9.488, 9.782], [0.321, 4.19, 12.676], [10.155, 9.2, 12.418], [10.252, 1.662, 9.28], [6.568, 5.425, 9.259], [6.916, 6.72, 12.559], [1.259, 4.335, 5.871], [4.125, 8.691, 8.415], [1.765, 5.685, 9.62], [7.865, 5.227, 7.087], [2.407, 1.551, 6.147], [5.588, 7.561, 12.635], [6.309, 9.799, 15.527], [0.943, 5.465, 8.294], [9.067, 4.085, 7.166], [7.786, 9.158, 9.064], [8.598, 1.182, 11.365], [0.387, 9.993, 7.696], [9.519, 8.199, 11.386], [7.329, 2.817, 16.969], [1.448, 0.438, 5.451], [-0.05, 3.068, 11.567], [3.071, 6.257, 14.175], [7.754, 7.709, 8.385], [1.44, 5.209, 12.089], [8.077, 10.421, 8.151], [6.877, 4.349, 10.464], [0.009, 10.644, 15.935], [0.643, 8.482, 5.514], [5.111, 9.277, 6.075], [0.287, 9.986, 6.073], [4.492, 8.036, 6.958], [2.027, 2.975, 5.413], [0.948, 0.635, 8.698], [1.867, 4.512, 7.374], [0.971, 3.768, 14.094], [8.129, 9.851, 22.861], [8.472, 9.797, 20.735], [4.248, 9.844, 24.347], [5.687, 6.367, 20.374], [9.816, 1.063, 20.267], [3.179, 6.319, 20.717], [5.73, 9.93, 20.565], [1.862, 6.13, 18.523], [7.462, 6.841, 16.786], [4.412, 8.073, 20.312], [0.294, 1.09, 23.958], [2.085, 10.015, 18.546], [7.014, 1.102, 22.578], [8.366, 1.082, 18.923], [0.835, 1.176, 18.964], [5.546, 1.097, 23.971], [7.03, 6.291, 18.819], [2.886, 6.335, 22.867], [3.18, 9.883, 20.622], [1.439, 9.837, 24.385], [5.85, 4.553, 18.559], [4.248, 6.339, 24.349], [0.489, 9.465, 19.88], [1.441, 6.335, 24.386], [8.491, 8.186, 18.673], [6.694, 6.351, 24.399], [1.444, 2.836, 24.385], [8.424, 4.598, 18.628], [4.298, 4.595, 22.384], [0.297, 8.088, 23.962], [4.295, 1.092, 22.386], [0.296, 4.588, 23.961], [1.846, 2.866, 19.233], [3.271, 1.383, 18.646], [4.252, 2.847, 24.34], [5.81, 1.088, 18.557], [7.111, 2.827, 18.933], [9.754, 8.022, 20.284], [4.874, 6.488, 17.244], [4.536, 1.093, 20.311], [3.125, 7.93, 18.657], [9.748, 4.598, 20.195], [9.541, 1.102, 22.374], [3.138, 2.834, 20.796], [9.546, 8.096, 22.378], [4.299, 8.087, 22.389], [9.499, 9.851, 24.332], [5.545, 4.597, 23.973], [8.132, 6.351, 22.867], [1.336, 10.226, 16.815], [7.017, 8.099, 22.581], [6.694, 2.848, 24.393], [6.691, 9.849, 24.39], [0.42, 6.36, 20.087], [4.582, 4.629, 20.323], [8.344, 6.315, 20.612], [1.768, 1.087, 22.57], [9.5, 6.346, 24.34], [8.405, 2.908, 20.666], [8.13, 2.852, 22.862], [2.884, 9.838, 22.868], [7.199, 9.632, 16.922], [7.108, 9.934, 19.08], [0.8, 7.234, 17.42], [9.543, 4.599, 22.378], [1.772, 8.086, 22.577], [7.016, 4.604, 22.583], [1.768, 4.587, 22.572], [0.405, 2.923, 20.651], [9.502, 2.847, 24.334], [5.547, 8.095, 23.976], [2.884, 2.839, 22.863], [4.284, 2.852, 16.575], [8.481, 8.337, 16.867], [4.544, 8.234, 17.385], [9.343, 3.51, 16.566], [5.373, 8.364, 15.64], [1.177, 6.707, 15.362], [2.557, 5.255, 16.589], [5.358, 4.869, 15.539], [8.105, 3.769, 14.676], [9.672, 5.642, 15.495], [6.013, 6.524, 15.741], [7.297, 10.25, 12.106], [5.654, 2.834, 20.457], [3.962, 9.905, 17.445], [1.661, 8.453, 14.287], [5.819, 8.254, 18.727], [3.085, 4.233, 14.501], [4.502, 1.136, 17.206], [0.4, 0.49, 14.422], [7.355, 6.293, 14.15], [7.168, 9.812, 14.208], [4.685, 3.308, 13.335], [0.978, 9.771, 13.387], [3.502, 8.028, 13.116], [3.313, 4.442, 18.765], [5.464, 0.684, 15.713], [6.138, 2.827, 15.091], [9.906, 1.517, 16.54], [4.333, 4.684, 17.14], [0.593, 4.315, 18.493]]}, "notes_on_the_results": {"known_limit": "Where our DFT code holds a lanthanide's 4f shell in the core, it uses pslibrary's PAW files with an added f projector. That projector was set by agreement with VASP, so a repeat in VASP isn't wholly independent. "}, "run_times": ["melt and quench of 2 cells with the learned potential PET-MAD, 64 runs (174 atoms): 2,247 to 5,195 s each on 4 vCPUs (AMD EPYC, Intel Xeon).", "r²SCAN relaxation in our DFT code, 128 runs (174 atoms): 154 to 872 s each on 16 vCPUs (AMD EPYC, Intel Xeon).", "HSE06 single point in our DFT code, 4 runs (174 atoms): 819 to 1,365 s each on 16 vCPUs (AMD EPYC, Intel Xeon)."]}